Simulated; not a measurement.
{"formula": "MgZn3O4", "space_group": "Cm", "property": "large polarons", "method": {"name": "r²SCAN, by Fröhlich's model and Feynman's solution of it, from the band masses, the Born charges and the vibrations at Γ", "program": "dft", "known_error": "In our tests on six simple semiconductors and halides, the electrons' coupling lay within 20% of the value that follows from measurements in five (listed by Devreese, arXiv:cond-mat/0004497) and was half of it in CuCl (whose measured phonon we took from memory), and holes, edges of d or f bands and compounds of Pb, Bi or Po weren't tested."}, "notes": ["Masses are in electron masses, at the polar phonons' energy from each band edge, and α is the Fröhlich coupling. The model leaves out short-range forces, which can trap a carrier whatever its α.", "The remaining notes are on the crystal's structure and ground state.", "The gap of an oxide of Zn, Cd, In or tetravalent Sn in r²SCAN is often half the real one."], "caution": "Some of these results are doubtful; see the notes after them.", "values": {"electron_frohlich_coupling": 0.946, "electron_polaron_binding_meV": 70, "electron_polaron_mass_m_e": 0.3, "hole_frohlich_coupling": 2.75, "hole_polaron_binding_meV": 208, "hole_polaron_mass_m_e": 4.0, "mean_longitudinal_polar_phonon_meV": 73}, "structure": {"cell": {"a": 11.784, "b": 3.25, "c": 5.609, "beta": 118.43}, "sites": [["Mg", "2a", 0, 0, 0], ["Zn", "2a", 0.2474, 0, 0.9094], ["Zn", "2a", 0.4985, 0, 0.495], ["Zn", "2a", 0.7481, 0, 0.4147], ["O", "2a", 0.0565, 0, 0.7219], ["O", "2a", 0.3064, 0, 0.3042], ["O", "2a", 0.5571, 0, 0.2204], ["O", "2a", 0.8096, 0, 0.8084]], "relaxed_in": "r²SCAN", "starting_structure": "a calculated one from the Materials Project"}, "ground_state": {"method": "r²SCAN", "program": "dft", "energy_above_hull_meV_per_atom": 25, "magnetic_order": "none"}, "notes_on_the_results": {"notes": ["ε∞ is 3.81 and ε₀ is 8.01, and 1/ε∞ − 1/ε₀, as a mean over directions, is 0.137. The longitudinal polar modes that screen most lie between 59 and 78 meV.", "Electrons, at Γ: the conductivity mass is 0.25, and α uses ⟨√m⟩² = 0.25. Summed over the polar modes, α is 0.95, and with a mean phonon of 73 meV the length √(ħ/2mω) is 14.4 Å. The polaron is bound by 69.9 meV, and its mass is 0.30.", "Holes, at Γ: the conductivity mass is 2.0, and α uses ⟨√m⟩² = 2.1, over 2 bands. Summed over the polar modes, α is 2.75, and with a mean phonon of 73 meV the length √(ħ/2mω) is 5.0 Å. The polaron is bound by 208 meV, and its mass is 4.0. With the band's anisotropy, the coupling is taken to add to the polaron's mass as α = 3.23 would in a round band. The bands' mixing, which is left out, would make the polaron heavier. By direction and band, the masses run from about 0.40 to 5.2 or more, so one mass stands for them only roughly. So heavy a carrier, with so short a length, may really be a small polaron, which this model doesn't describe."]}, "run_times": {"this_property": ["r²SCAN DFPT Γ-point phonons, permittivity and Born charges with their ground state (8 atoms, 160 k-points, further k-points of its own for the field's response): 1.8 min on 4 vCPUs (AMD EPYC 9R45).", "r²SCAN single point with band energies, 3 runs (8 atoms, 96 k-points): from 8 s (bands at 10 k-points) to 12 s (bands at 105 k-points) on 4 vCPUs, summing to 29 s.", "Together these used 9.3 vCPU-minutes."]}}